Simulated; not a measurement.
{"formula": "Y12Ni6Sn", "space_group": "Im-3", "property": "plasma frequency and Fermi velocity", "method": {"name": "r²SCAN", "program": "The DFT code and BoltzTraP2 26.3.1", "known_error": "In our tests on 28 metals, its plasma frequencies missed the measured ones by 13% in the median and were mostly too high, most of all in the magnets Fe and FeSn, at 1.7 and 2.6 times the measured."}, "notes": ["BoltzTraP2 interpolated the bands from 213 irreducible k-points. The sums over the Fermi surface are at 300 K, without spin–orbit coupling. The plasma frequency is Drude's, unscreened. All electrons are taken to have one mean free path λ, which isn't calculated. Correlations that make electrons heavier are left out.", "These are the figures of the magnetic order that is given, and can change much with that order."], "caution": "The crystal's structure or ground state is in some doubt; see the notes after the results.", "values": {"plasma_frequency_eV": 1.75, "rms_fermi_velocity_1e5_m_per_s": 1.83, "resistivity_times_mean_free_path_1e-16_ohm_m2": 32.3, "spin_polarisation_of_current_percent": 1}, "structure": {"cell": {"a": 9.735}, "sites": [["Y", "24g", 0, 0.189, 0.3045], ["Ni", "12e", 0.1203, 0, 0.5], ["Sn", "2a", 0, 0, 0]], "relaxed_in": "r²SCAN", "starting_structure": "a calculated one from the Materials Cloud three-dimensional crystals database, as copied in the data set Massive Atomic Diversity"}, "ground_state": {"method": "r²SCAN", "program": "dft", "energy_above_hull_meV_per_atom": 0, "magnetic_order": "ferromagnetic"}, "notes_on_the_results": {"notes": ["The mean plasma frequency is 1.24 eV for the majority spin and 1.23 eV for the minority spin, which add in squares. In these sums the two spins have 0.37 and 0.49 states per eV and atom, with root-mean-square velocities of 1.97 and 1.71 × 10⁵ m/s. With one relaxation time, the current's spin polarisation is 1%, in favour of the majority spin.", "The remaining notes are on the crystal's structure and ground state.", "DFT often gives a metal weak moments that the real one lacks, so this one's may not be real."]}, "run_times": {"this_property": ["r²SCAN single point with band energies, 7 runs (19 atoms, 6×6×6 k-mesh, spin-polarised): from 23 s (bands at 35 k-points) to 98 s (bands at 320 k-points) on 16 vCPUs (AMD EPYC), summing to 7.0 min.", "BoltzTraP2, band interpolation and Boltzmann transport, 4 runs (19 atoms, 21 bands): from 3 s (18 irreducible k-points) to 4 s (213 irreducible k-points) on 4 vCPUs (Intel Xeon), summing to 14 s.", "Together these used 1.9 vCPU-hours."]}}